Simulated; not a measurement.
{"series": "one dangling bond's passivants (at H110, a dangling bond on Ga, backed by three As) in a stack of Al₂O₃ on In₀.₅Ga₀.₅As(110), by the passivant", "what_changes": "the passivant", "about": "These values are gathered from the members' own records, and the series may have further members that aren't given here. A pair of members is compared in the methods that have both. The methods disagree on it if two put it in opposite orders, each by more than any stated margin, and it's otherwise too close to tell if one is within that margin. Signs are counted likewise. A percentage is null where the mean size is within the margin. Agreement between methods doesn't show that they're right.", "quantities": [{"quantity": "the binding energy against the free atoms or radicals, in eV, with the Fermi level at mid-gap in In₀.₅Ga₀.₅As", "methods_and_checks": ["Plane-wave PAW DFT, with waves that fade out about a cutoff of 510 eV and end at 561, the one k-point (¼, ¼, ¼) and 0.01 eV of Gaussian smearing. The meta-GGA r²SCAN and the screened hybrid HSE06 each relaxed all the atoms, at a fixed lattice. The learned potential PET-MAD proposed the forms. Each defect is in its lowest held charge, and a group such as OH is whole unless a note says otherwise. A layer's band edges are calculated apart, in the same functional on a k-mesh, and lined up by the potential at its inner atoms. They are the bulk material's, and lack a thin layer's confinement, though a monolayer's are those of the lone sheet. A crystal's have r²SCAN's shift from spin–orbit coupling, which nothing else has, and a glass's lie in the tails of its bands. Against 10 measured activation energies of H₂'s reaction with dangling bonds and of the H's loss, with zero-point terms, HSE06 was 0.35 eV off on average (16% of their size). That missed our marks, but beat predicting no change between like cases. The others' mean misses were: HISS 0.36 eV (17%), r²SCAN 0.39 eV (18%). At the Si and Ge of a channel, its barriers counted from H₂ in the gas were on average 0.33 eV too low (21%), and its energies to free an H atom 0.48 eV too high (18%). Some of the measured barriers count from H₂ dissolved in the oxide, which could move that first error by 0.1 eV (6%) either way. Those are all in Si, SiGe, SiC or SiO₂, and no other material's, passivant's or step's energy was checked. r²SCAN's anharmonic X–H stretches were on average 2.6% from 12 measured ones, some of them on free surfaces. That failed our check, as it did no better between like cases than predicting no change. Against 10 measured levels of dangling bonds at Si and SiC under SiO₂, HSE06 was 0.58 eV off on average (28% of the gap). That failed our check, as it did no better between like cases than predicting no change. On Si its +1/0 levels were on average 0.31 eV too low (28%), and its 0/−1 levels 0.13 eV too high (12%). On SiC those of a C adatom over a second-layer C, which may not be the measured centre, were 2.01 eV too high (62%). Against 46 measured levels of main-group defects in bulk crystals, placed in the middle of such stacks' channels, HSE06 gave a value for 43, and was 0.13 eV off on average (7% of the gap). That missed our marks, but beat predicting no change between like cases. Against 24 measured levels of transition metals placed likewise, HSE06 was 0.18 eV off on average (13% of the gap). That passed our check. Against 9 measured levels in insulators, which are less surely assigned, HSE06 gave a value for 7, and was 0.54 eV off on average (8% of the insulator's calculated gap), mostly too low. That missed our marks, but beat predicting no change between like cases. Against 36 measured valence offsets at insulators, HSE06 was 0.73 eV off on average (36% of their size), mostly too low. That missed our marks, but beat predicting no change between like cases. HSE06's isotropic hyperfine couplings were a median of 22% from 9 measured ones. That missed our marks, but beat predicting no change between like cases. For Al₂O₃ on In₀.₅Ga₀.₅As(110), the HSE06 barrier for holes from In₀.₅Ga₀.₅As into amorphous Al₂O₃, as a mean over its interfaces, is 1.04 eV (39%) over one laboratory's measurement. For Al₂O₃ on In₀.₅Ga₀.₅As(110), the HSE06 barrier for electrons from the valence edge of In₀.₅Ga₀.₅As into amorphous Al₂O₃, as a mean over its interfaces, is 1.63 eV (48%) under the median of 2 laboratories' measurements. On Al₂O₃ on In₀.₅Ga₀.₅As(110): Its faces' As was allowed to bond to the film's metal but not to O, which sets a large dipole. Six As and two Ga atoms there are threefold. In HSE06 the film's bands, and probably its defects' levels with them, lie 1.5 eV lower against the channel than on a cation-terminated (001) face, and the barrier for electrons is 1.2 eV in place of 2.8. Measured barriers are nearer the latter."], "members": [{"member": "Cl", "note": "At mid-gap HSE06 has the charge +1 when bare, and 0 with the passivant. The stack was built round an H atom at this site, so a larger passivant may have less room than one that was there as the insulator grew. In HSE06 the passivant isn't only a cap, as it also bonds to other atoms: in charge 0, Al210. Such a charge's energies aren't those of one bond.", "HSE06": 2.89, "HISS": 3.0, "r²SCAN": 3.2}, {"member": "F", "note": "At mid-gap HSE06 has the charge +1 when bare, and 0 with the passivant. The stack was built round an H atom at this site, so a larger passivant may have less room than one that was there as the insulator grew. In HSE06 the passivant isn't only a cap, as it also bonds to other atoms: in charge 0, Al204. Such a charge's energies aren't those of one bond.", "HSE06": 5.06, "HISS": 5.25, "r²SCAN": 5.42}, {"member": "H", "note": "At mid-gap HSE06 has the charge +1 when bare, and 0 with the passivant.", "HSE06": 2.16, "HISS": 2.29, "r²SCAN": 2.35}, {"member": "OH", "note": "At mid-gap HSE06 has the charge +1 when bare, and 0 with the passivant. The stack was built round an H atom at this site, so a larger passivant may have less room than one that was there as the insulator grew. In HSE06 the passivant isn't only a cap, as it also bonds to other atoms: in charge 0, Al210. Such a charge's energies aren't those of one bond.", "HSE06": 3.81, "HISS": 3.95, "r²SCAN": 4.11}], "agreement": {"margin": 0.05, "all methods": {"on_each_member's_sign": {"agree": 4, "disagree": 0}, "on_each_pair's_order": {"agree": 6, "disagree": 0}}, "HISS against HSE06": {"on_each_member's_sign": {"agree": 4, "disagree": 0}, "on_each_pair's_order": {"agree": 6, "disagree": 0}, "mean_difference": 0.143, "mean_absolute_difference_as_percent_of_the_mean_size": 4.1, "mean_absolute_difference_in_changes_between_members_as_percent_of_their_mean_size": 2.6}, "r²SCAN against HSE06": {"on_each_member's_sign": {"agree": 4, "disagree": 0}, "on_each_pair's_order": {"agree": 6, "disagree": 0}, "mean_difference": 0.29, "mean_absolute_difference_as_percent_of_the_mean_size": 8.3, "mean_absolute_difference_in_changes_between_members_as_percent_of_their_mean_size": 5.4}}}, {"quantity": "the energy that passivation takes up, in eV, with atoms exchanged with their elements and the Fermi level at mid-gap in In₀.₅Ga₀.₅As", "methods_and_checks": ["Plane-wave PAW DFT, with waves that fade out about a cutoff of 510 eV and end at 561, the one k-point (¼, ¼, ¼) and 0.01 eV of Gaussian smearing. The meta-GGA r²SCAN and the screened hybrid HSE06 each relaxed all the atoms, at a fixed lattice. The learned potential PET-MAD proposed the forms. Each defect is in its lowest held charge, and a group such as OH is whole unless a note says otherwise. A layer's band edges are calculated apart, in the same functional on a k-mesh, and lined up by the potential at its inner atoms. They are the bulk material's, and lack a thin layer's confinement, though a monolayer's are those of the lone sheet. A crystal's have r²SCAN's shift from spin–orbit coupling, which nothing else has, and a glass's lie in the tails of its bands. Against 10 measured activation energies of H₂'s reaction with dangling bonds and of the H's loss, with zero-point terms, HSE06 was 0.35 eV off on average (16% of their size). That missed our marks, but beat predicting no change between like cases. The others' mean misses were: HISS 0.36 eV (17%), r²SCAN 0.39 eV (18%). At the Si and Ge of a channel, its barriers counted from H₂ in the gas were on average 0.33 eV too low (21%), and its energies to free an H atom 0.48 eV too high (18%). Some of the measured barriers count from H₂ dissolved in the oxide, which could move that first error by 0.1 eV (6%) either way. Those are all in Si, SiGe, SiC or SiO₂, and no other material's, passivant's or step's energy was checked. r²SCAN's anharmonic X–H stretches were on average 2.6% from 12 measured ones, some of them on free surfaces. That failed our check, as it did no better between like cases than predicting no change. Against 10 measured levels of dangling bonds at Si and SiC under SiO₂, HSE06 was 0.58 eV off on average (28% of the gap). That failed our check, as it did no better between like cases than predicting no change. On Si its +1/0 levels were on average 0.31 eV too low (28%), and its 0/−1 levels 0.13 eV too high (12%). On SiC those of a C adatom over a second-layer C, which may not be the measured centre, were 2.01 eV too high (62%). Against 46 measured levels of main-group defects in bulk crystals, placed in the middle of such stacks' channels, HSE06 gave a value for 43, and was 0.13 eV off on average (7% of the gap). That missed our marks, but beat predicting no change between like cases. Against 24 measured levels of transition metals placed likewise, HSE06 was 0.18 eV off on average (13% of the gap). That passed our check. Against 9 measured levels in insulators, which are less surely assigned, HSE06 gave a value for 7, and was 0.54 eV off on average (8% of the insulator's calculated gap), mostly too low. That missed our marks, but beat predicting no change between like cases. Against 36 measured valence offsets at insulators, HSE06 was 0.73 eV off on average (36% of their size), mostly too low. That missed our marks, but beat predicting no change between like cases. HSE06's isotropic hyperfine couplings were a median of 22% from 9 measured ones. That missed our marks, but beat predicting no change between like cases. For Al₂O₃ on In₀.₅Ga₀.₅As(110), the HSE06 barrier for holes from In₀.₅Ga₀.₅As into amorphous Al₂O₃, as a mean over its interfaces, is 1.04 eV (39%) over one laboratory's measurement. For Al₂O₃ on In₀.₅Ga₀.₅As(110), the HSE06 barrier for electrons from the valence edge of In₀.₅Ga₀.₅As into amorphous Al₂O₃, as a mean over its interfaces, is 1.63 eV (48%) under the median of 2 laboratories' measurements. On Al₂O₃ on In₀.₅Ga₀.₅As(110): Its faces' As was allowed to bond to the film's metal but not to O, which sets a large dipole. Six As and two Ga atoms there are threefold. In HSE06 the film's bands, and probably its defects' levels with them, lie 1.5 eV lower against the channel than on a cation-terminated (001) face, and the barrier for electrons is 1.2 eV in place of 2.8. Measured barriers are nearer the latter."], "members": [{"member": "Cl", "note": "At mid-gap HSE06 has the charge +1 when bare, and 0 with the passivant. The stack was built round an H atom at this site, so a larger passivant may have less room than one that was there as the insulator grew. In HSE06 the passivant isn't only a cap, as it also bonds to other atoms: in charge 0, Al210. Such a charge's energies aren't those of one bond.", "HSE06": -1.59, "HISS": -1.79, "r²SCAN": -1.9}, {"member": "F", "note": "At mid-gap HSE06 has the charge +1 when bare, and 0 with the passivant. The stack was built round an H atom at this site, so a larger passivant may have less room than one that was there as the insulator grew. In HSE06 the passivant isn't only a cap, as it also bonds to other atoms: in charge 0, Al204. Such a charge's energies aren't those of one bond.", "HSE06": -4.29, "HISS": -4.6, "r²SCAN": -4.56}, {"member": "H", "note": "At mid-gap HSE06 has the charge +1 when bare, and 0 with the passivant.", "HSE06": 0.1, "HISS": -0.03, "r²SCAN": -0.02}, {"member": "OH", "note": "At mid-gap HSE06 has the charge +1 when bare, and 0 with the passivant. The stack was built round an H atom at this site, so a larger passivant may have less room than one that was there as the insulator grew. In HSE06 the passivant isn't only a cap, as it also bonds to other atoms: in charge 0, Al210. Such a charge's energies aren't those of one bond.", "HSE06": -3.42, "HISS": -3.72, "r²SCAN": -3.66}, {"member": "Si in place of the Ga", "note": "At mid-gap HSE06 has the charge +1 when bare, and +1 with the passivant.", "HSE06": 1.18, "HISS": 1.26, "r²SCAN": 1.09}], "agreement": {"margin": 0.05, "all methods": {"on_each_member's_sign": {"agree": 4, "disagree": 0, "too_close_to_tell": 1}, "on_each_pair's_order": {"agree": 10, "disagree": 0}}, "HISS against HSE06": {"on_each_member's_sign": {"agree": 4, "disagree": 0, "too_close_to_tell": 1}, "on_each_pair's_order": {"agree": 10, "disagree": 0}, "mean_difference": -0.172, "mean_absolute_difference_as_percent_of_the_mean_size": 9.6, "mean_absolute_difference_in_changes_between_members_as_percent_of_their_mean_size": 6.6}, "r²SCAN against HSE06": {"on_each_member's_sign": {"agree": 4, "disagree": 0, "too_close_to_tell": 1}, "on_each_pair's_order": {"agree": 10, "disagree": 0}, "mean_difference": -0.206, "mean_absolute_difference_as_percent_of_the_mean_size": 9.7, "mean_absolute_difference_in_changes_between_members_as_percent_of_their_mean_size": 4.1}}}]}